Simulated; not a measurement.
{"formula": "CsBr", "space_group": "Pm-3m", "property": "the elastic constants, and the bulk, shear and Young's moduli", "method": {"name": "small strains, starting from the crystal as relaxed in SCAN", "program": "VASP 6.6.1", "run_in": "SCAN", "as_run": ["VASP strained the relaxed crystal, in SCAN."], "in_general": "The cell is strained slightly along each independent direction, its atoms are relaxed, and the elastic constants are read from the stresses, in the ground state's own method and magnetic order. The moduli are Hill's means for a dense polycrystal at 0 K. They say how a perfect crystal gives at first, and nothing of when it yields or breaks. Our DFT code, VASP or ABINIT gives the forces and stresses, and our own scripts fit the constants to them. Outside our DFT code they also relax the atoms, and they correct VASP's stress for its cutoff."}, "notes": ["VASP strained the relaxed crystal, in SCAN."], "values": {"bulk_modulus_in_GPa": 16, "shear_modulus_in_GPa": 10, "Young's_modulus_in_GPa": 24}, "structure": {"cell": {"a": 4.302}, "sites": [["Cs", "1a", 0, 0, 0], ["Br", "1b", 0.5, 0.5, 0.5]], "relaxed_in": "SCAN", "starting_structure": "a measured one from the Crystallography Open Database"}, "notes_on_the_results": {"notes": ["Elastic constants in GPa (atoms relaxed under strains of about 1%): C₁₁ = 31.7, C₁₂ = 8.6, C₄₄ = 8.7.", "A polycrystal, by Hill's mean: bulk modulus 16.3 GPa, shear modulus 9.7 GPa, Young's modulus 24.3 GPa, Poisson's ratio 0.25."]}, "run_times": {"this_calculation": ["The learned potential PET-OMat, finite-difference Hessian to precondition DFT's relaxation, 2 runs (2 atoms): 1 s each on 4 vCPUs (AMD EPYC).", "VASP, SCAN relaxation in a fixed cell for the elastic constants, 2 runs (2 atoms, 256 k-points, 1 step): 59 to 61 s each on 4 vCPUs (AMD EPYC).", "Together these used 8.1 vCPU-minutes."]}}